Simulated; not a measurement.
{"formula": "PrPdSb2", "space_group": "P4/nmm", "property": "Mössbauer parameters", "of": {"nucleus": "121Sb"}, "method": {"name": "r²SCAN+rVV10", "program": "our DFT code", "known_error": "In our tests its isomer shifts missed 16 measured ones by 0.5 mm/s on average, and its quadrupole couplings missed 83 measured ones of various elements, three of them Sb's, by 10% in the median."}, "notes": ["The parameters are for atoms at rest. Velocities are for the γ ray of 37.13 keV. The coupling is eQVzz, for the ground level's tabulated quadrupole moment Q of −543 mb (Stone, IAEA, INDC(NDS)-0833, 2021). A site's number counts its element's sites in the structure's order.", "The isomer shift is against InSb, from the density at the nucleus by a straight line that is fitted to the measured shifts of 16 sites. In our tests that line put InSb itself at +0.47 mm/s, and not at zero. How well it ranks similar crystals hasn't been tested. Any hyperfine field from the 4f moments of Pr is left out.", "Spin–orbit coupling is left out, which can move the gradients at and beside Sb. In our tests it moved some heavy elements' by next to nothing, and Bi's in Bi₂Se₃ by over half.", "The remaining notes are on the crystal's structure and ground state.", "Pr is calculated as trivalent, with its 4f electrons held in the core, so their moment and levels are left out. Its PAW file is pslibrary's, regenerated with an added f projector that was set by agreement with VASP.", "The ground state's values with spin–orbit coupling are our DFT code's without it, plus the changes that VASP finds in r²SCAN, since our DFT code can't add it with our PAW files that hold 4f electrons in the core."], "structure": {"origin_choice": 2, "cell": {"a": 4.469, "c": 9.97}, "sites": [["Pr", "2c", 0.25, 0.25, 0.2493], ["Pd", "2a", 0.75, 0.25, 0], ["Sb", "2b", 0.75, 0.25, 0.5], ["Sb", "2c", 0.25, 0.25, 0.8515]], "relaxed_in": "r²SCAN+rVV10", "starting_structure": "a calculated one from the Materials Project"}, "values": {"sites": {"Sb1": {"isomer_shift_mm_per_s": -1.26, "quadrupole_coupling_mm_per_s": 15.9, "Vzz_1e21_V_per_m2": -36.3, "asymmetry": 0, "Vzz_axis": "along c"}, "Sb2": {"isomer_shift_mm_per_s": 1.09, "quadrupole_coupling_mm_per_s": -4.32, "Vzz_1e21_V_per_m2": 9.86, "asymmetry": 0, "Vzz_axis": "along c"}}, "mean_isomer_shift_mm_per_s": -0.09}, "ground_state": {"method": "r²SCAN+rVV10", "program": "our DFT code", "energy_above_hull_meV_per_atom": 0, "magnetic_order_without_4f_moments": "none"}, "notes_on_the_results": {"notes": ["By Löwdin's projections, Sb1's valence shell holds 1.69 s and 3.39 p electrons, of which the p orbital along the axis of Vzz holds 1.37 electrons, and the two across it 1.01 each on average; Sb2's valence shell holds 1.55 s and 3.59 p electrons, of which the p orbital along the axis of Vzz holds 1.15 electrons, and the two across it 1.22 each on average. These counts move charge from anions to cations, so they compare only between sites with like neighbours, and to about 0.03 electron. In our tests such counts followed large changes of a gradient, but not always those of about 10%. In a few test crystals an s electron was worth about −19 mm/s of shift, and a p electron +1."]}, "run_times": {"this_property": ["Our DFT code, r²SCAN+rVV10 single point with electric field gradients, 2 runs (8 atoms): 16 s (968 k-points) and 23 s (1,944 k-points) on 16 vCPUs (AMD EPYC).", "Our DFT code, r²SCAN+rVV10 single point (8 atoms, 432 k-points): 28 s on 4 vCPUs (AMD EPYC).", "Together these used 12 vCPU-minutes."]}}